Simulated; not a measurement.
{"formula": "InP", "space_group": "F-43m", "property": "relaxed structure and ground state", "method": {"name": "vdW-DF3-opt2", "program": "VASP 6.6.1", "in_general": "The crystal is relaxed with density functional theory in VASP, a plane-wave PAW code, using vdW-DF3-opt2, a nonlocal van der Waals functional, with spin. DFT starts from a learned potential's guess (PET-MAD or PET-OMat) where that lies near the starting structure, and from the starting structure too where the guess goes far. A few collinear magnetic orders are tried wherever a moment survives, and the relaxation keeps the starting symmetry unless such an order lowers it. All this is at 0 K, for perfectly ordered crystals, without zero-point energy, spin–orbit coupling or a Hubbard U. VASP gives the energies, forces and stresses, and our own optimiser moves the atoms and the cell, with the stress corrected for the finite cutoff."}, "values": {"volume_Å3_per_atom": 25.89, "density_g_per_cm3": 4.67, "formation_energy_eV_per_atom": -0.2, "band_gap_eV": 0.42, "least_direct_gap_eV": 0.42, "magnetic_order": "none"}, "structure": {"cell": {"a": 5.917}, "sites": [["In", "4a", 0, 0, 0], ["P", "4c", 0.25, 0.25, 0.25]], "relaxed_in": "vdW-DF3-opt2", "starting_structure": "a measured one from the Crystallography Open Database", "before_relaxation": {"space_group": "F-43m", "cell": {"a": 5.869}, "sites": [["In", "4a", 0, 0, 0], ["P", "4c", 0.25, 0.25, 0.25]]}}, "measured": ["Measured at an unlisted temperature: a = 5.869 Å (Wyckoff, Crystal Structures, volume 1, 1963; COD 9008852). The relaxed volume is 2.5% larger."], "notes_on_the_results": {"notes": ["Relaxed InP: space group F-43m, 2 atoms in the primitive cell, 25.89 Å³ per atom, 4.67 g/cm³", "Neighbours: In has 4 P at 2.56 Å [InP₄ tetrahedron]. P has 4 In at 2.56 Å.", "Formation energy: −0.200 eV per atom, from tetragonal In (space group I4/mmm) and black P (space group Cmce; measured enthalpies start from red P or else from white P, which lies higher).", "Magnetism: no moments survive from a start with parallel spins.", "Band gap (vdW-DF3-opt2): 0.42 eV, direct, at Γ."]}, "run_times": {"this_calculation": ["VASP, vdW-DF3-opt2 single point, 2 runs (2 atoms): 16 s (5×5×5 k-mesh, spin-polarised, light settings) and 17 s (7×7×7 k-mesh) on 16 vCPUs.", "The learned potential PET-OMat, finite-difference Hessian to precondition DFT's relaxation (2 atoms): 10 s on 4 vCPUs (AMD EPYC).", "VASP, vdW-DF3-opt2 relaxation (2 atoms, 6×6×6 k-mesh, 3 steps): 26 s on 16 vCPUs (AMD EPYC).", "VASP, vdW-DF3-opt2 single point with band energies (2 atoms, 7×7×7 k-mesh, bands at 98 k-points): 22 s on 16 vCPUs (AMD EPYC).", "Together these used 22 vCPU-minutes."]}}